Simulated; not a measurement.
{"formula": "SnGe3O8", "space_group": "Immm", "property": "band gap's change with temperature", "method": {"name": "the non-adiabatic theory of Allen, Heine and Cardona, with r²SCAN's electrons and harmonic phonons from displaced atoms in a supercell, and a learned potential's thermal expansion", "program": "VASP 6.6.1, with our DFT code for the Born charges, the electronic permittivity and the expansion's effect on the gap; UPET 0.3.1 for the learned potentials; phonopy 4.13.0 to test the phonons; and our own scripts for the force constants, the longest polar waves, Fröhlich's estimate and the expansion", "known_error": "In our tests on tetrahedral group IV, III–V and II–VI semiconductors, 12 slopes near 300 K were typically 12% off measurement, mostly too gentle, and 15 zero-point shifts 40% off (most against the values in Miglio et al., arXiv:2011.12765), mostly too large in size, but other crystals may err far more: in LiH the method missed nearly all of the gap's measured fall from 0 to 300 K."}, "notes": ["Each shift, and each change of the cell, is from the static crystal, whose atoms are at rest. A band edge's shift is positive upward in energy. The edges' wave vectors are the ground state's, and a real or warm crystal may order its valleys otherwise. Excitons, spin–orbit coupling and the phonons' anharmonicity are left out.", "The thermal expansion is by the quasi-harmonic approximation to first order, in the learned potential PET-OMAD, on a structure that the potential relaxed and DFT didn't. Its strains are put on the cell that is given, and DFT gives their effect on the gap.", "Such potentials' expansions are typically 10 to 20% off measurement, and sometimes far more, and they often err on which axis expands more.", "The phonons were calculated in one supercell, of 96 atoms and with one wave vector for its electrons, and interpolated to a mesh of 14×14×14, with a correction for longer polar waves.", "A broadening of the levels by 20 meV leaves the polar phonons' part of the slope unsure by about 20%, and usually too steep.", "The real gap of some compounds of divalent Sn widens with warming. If this is such a crystal, even the slope's sign may be wrong. After our tests, and with our DFT code, this method gave PbTe +0.03 meV/K in all and −0.08 at a fixed lattice, against a measured +0.3 to +0.5 (quoted in arXiv:1809.02643).", "Fröhlich's binding, αħω, is what the field of the polar phonons alone would give a carrier at its band edge, and is only for comparison. Its mass is the square of the mean of √m over directions and over the edge's bands, a polar phonon's energy from the edge.", "The gap at 300 K is the ground state's gap without spin–orbit coupling plus the shift, so it has that gap's error.", "The remaining notes are on the crystal's structure and ground state.", "The gap of an oxide of Zn, Cd, In or tetravalent Sn in r²SCAN is often half the real one."], "values": {"slope_at_300_K_meV_per_K": -0.52, "zero_point_shift_meV": -452, "shift_at_300_K_meV": -521, "change_from_0_to_300_K_meV": -69, "band_gap_at_300_K_in_r²SCAN_eV": 1.58, "by_vibrations_at_a_fixed_lattice": {"slope_at_300_K_meV_per_K": -0.33, "zero_point_shift_meV": -356, "shift_at_300_K_meV": -400}, "by_thermal_expansion": {"slope_at_300_K_meV_per_K": -0.19, "zero_point_shift_meV": -95, "shift_at_300_K_meV": -122}, "valence_edge_at_a_fixed_lattice": {"at": "Γ", "slope_at_300_K_meV_per_K": 0.21, "zero_point_shift_meV": 227, "shift_at_300_K_meV": 254}, "conduction_edge_at_a_fixed_lattice": {"at": "Γ", "slope_at_300_K_meV_per_K": -0.13, "zero_point_shift_meV": -130, "shift_at_300_K_meV": -146}, "frohlich_coupling": {"hole": 2.7, "electron": 1.1}, "frohlich_binding_meV": {"hole": 213, "electron": 90}, "frohlich_mass_m_e": {"hole": 1.4, "electron": 0.25}, "mean_electronic_permittivity": 4.1, "mean_static_permittivity": 14.0, "mean_polar_phonon_meV": 78, "mean_phonon_meV": 54, "rms_displacement_along_one_axis_pm": {"O": {"0 K": 5.0, "300 K": 6.5}, "Ge": {"0 K": 3.2, "300 K": 5.2}, "Sn": {"0 K": 2.8, "300 K": 5.0}}, "volume_change_in_a_learned_potential_percent": {"0 K": 0.81, "300 K": 1.09}, "axes_change_at_300_K_in_a_learned_potential_percent": {"a": 0.22, "b": 0.36, "c": 0.51}}, "structure": {"cell": {"a": 5.914, "b": 6.322, "c": 6.424}, "sites": [["Sn", "2a", 0, 0, 0], ["Ge", "2b", 0, 0.5, 0.5], ["Ge", "4f", 0.2527, 0.5, 0], ["O", "4i", 0, 0, 0.3144], ["O", "4j", 0.5, 0, 0.3107], ["O", "8n", 0.2667, 0.1998, 0]], "relaxed_in": "r²SCAN", "starting_structure": "an ordered model of a disordered alloy, made by putting other elements into a structure from the Materials Project or the Crystallography Open Database and relaxing it with the learned potential PET-OMat"}, "ground_state": {"method": "r²SCAN", "program": "our DFT code", "energy_above_hull_meV_per_atom": 42, "band_gap_eV": 2.1, "band_gap_with_spin_orbit_eV": 2.1, "magnetic_order": "none"}, "notes_on_the_results": {"notes": ["A second learned potential, PET-MAD, gives its own expansion, likewise of a structure that it relaxed, which moves the gap by −95 meV at 0 K and −121 meV at 300 K, with a slope of −0.182 meV/K.", "Halving that mesh moves the shifts at 0 and 300 K by 30 and 30 meV, and the slope by 0.01 meV/K.", "In VASP's runs for the vibrations, the gap between the wave vectors of the ground state's edges is 2.07 eV before any shift."]}, "run_times": {"this_property": ["Our DFT code, r²SCAN single point, 8 runs (12 atoms): from 7 s (5×5×5 k-mesh) to 13 s (7×7×7 k-mesh) on 4 vCPUs (AMD EPYC), summing to 82 s.", "Our DFT code, r²SCAN DFPT permittivity and Born charges with their ground state (12 atoms, 5×5×5 k-mesh, 5×5×5 k-mesh for the density and further k-points of its own for the field's response): 19 s on 16 vCPUs (AMD EPYC).", "The learned potential PET-OMAD, relaxation, and quasi-harmonic phonons in supercells (12-atom unit cell): 1.8 min on 4 vCPUs (Intel Xeon).", "Our DFT code, r²SCAN single point with band energies, 7 runs (12 atoms, 72 k-points, bands at 54 k-points): 7 to 11 s each on 4 vCPUs (AMD EPYC), summing to 68 s.", "The learned potential PET-MAD, relaxation, and quasi-harmonic phonons in supercells (12-atom unit cell): 2.3 min on 4 vCPUs (Intel Xeon)."]}}